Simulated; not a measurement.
{"formula": "Ba2Sr6Ca3", "space_group": "Immm", "property": "electric field gradients and quadrupole couplings", "method": {"name": "r²SCAN", "program": "dft", "known_error": "In our tests on 74 crystals, none a known magnet or with a U, 83 quadrupole couplings lay typically 10% from the measured ones, but small ones can be far off, and in four salts with nearly degenerate d orbitals Fe's Mössbauer splittings were mostly 1.6 to 3 times too large."}, "caution": "Some of these results are doubtful; see the notes after them.", "values": {"sites": null}, "structure": {"cell": {"a": 6.711, "b": 9.197, "c": 20.214}, "sites": [["Ba", "4i", 0, 0, 0.1727], ["Sr", "4g", 0, 0.2675, 0], ["Sr", "8l", 0, 0.2272, 0.3581], ["Ca", "2b", 0, 0.5, 0.5], ["Ca", "4j", 0.5, 0, 0.3097]], "relaxed_in": "r²SCAN", "starting_structure": "a calculated one from the Alexandria database"}, "ground_state": {"method": "r²SCAN", "program": "dft", "energy_above_hull_meV_per_atom": 78, "magnetic_order": "ferrimagnetic", "kind_of_order_is_decided_in_this_method": false}, "notes_on_the_results": {"notes": ["The run for the nuclei lost most of the crystal's weak moments, so its values aren't those of the magnetic state.", "The gradients are for atoms at rest. Vzz is the tensor's principal value of largest size, in 10²¹ V/m², and η its asymmetry. C_Q is the size of eQVzz/h, for ¹³⁷Ba, which has spin 3/2 and Q = +236 mb (Stone, IAEA, INDC(NDS)-0833, 2021). A site's number counts its element's sites in the structure's order. None is given as a value, since a gradient at Ba didn't settle.", "The gradient at Ba didn't settle, since its Vzz of about −0.35 changes by 1.84 on a coarser mesh of k-points.", "Vzz at other sites: Sr1 +1.13, Sr2 +0.34, Ca1 +2.01, Ca2 +0.40 (with η = 0.89, so of unsure sign). Vzz at Sr and Ca is unsure, since it changes much with the k-points.", "At another element's site that isn't called unsure, a coarser mesh of k-points may change the gradient by up to a quarter, or by 0.04 × 10²¹ V/m² where it is small.", "The remaining notes are on the crystal's structure and ground state.", "Started from a learned potential's guess instead, DFT relaxes the crystal into another form, with space group Immm and 55.79 Å³ per atom, which is 3 meV per atom lower.", "Another structure of this formula, one from Alexandria in space group R-3m, lies 56 meV per atom below the crystal.", "DFT often gives a metal weak moments that the real one lacks, so this one's may not be real."]}, "run_times": {"this_property": ["r²SCAN single point with electric field gradients, 2 runs (11 atoms, spin-polarised): 6.9 min (320 k-points) and 7.8 min (144 k-points) on 16 vCPUs (Intel Xeon)."]}}